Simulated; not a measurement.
{"formula": "RbCaF3", "space_group": "Pm-3m", "property": "the elastic constants, and the bulk, shear and Young's moduli", "method": {"name": "small strains, starting from the crystal as relaxed in rev-vdW-DF2", "program": "VASP 6.6.1", "run_in": "rev-vdW-DF2", "as_run": ["VASP strained the relaxed crystal, in rev-vdW-DF2."], "in_general": "The cell is strained slightly along each independent direction, its atoms are relaxed, and the elastic constants are read from the stresses, in the ground state's own method and magnetic order. The moduli are Hill's means for a dense polycrystal at 0 K. They say how a perfect crystal gives at first, and nothing of when it yields or breaks. Our DFT code, VASP or ABINIT gives the forces and stresses, and our own scripts fit the constants to them. Outside our DFT code they also relax the atoms, and they correct VASP's stress for its cutoff."}, "notes": ["VASP strained the relaxed crystal, in rev-vdW-DF2."], "structure": {"cell": {"a": 4.462}, "sites": [["Rb", "1a", 0, 0, 0], ["Ca", "1b", 0.5, 0.5, 0.5], ["F", "3c", 0, 0.5, 0.5]], "relaxed_in": "rev-vdW-DF2", "starting_structure": "a measured one from the Crystallography Open Database"}, "values": {"bulk_modulus_in_GPa": 52, "shear_modulus_in_GPa": 29, "Young's_modulus_in_GPa": 73}, "notes_on_the_results": {"notes": ["Elastic constants in GPa (atoms relaxed under strains of about 1%): C₁₁ = 114, C₁₂ = 21.4, C₄₄ = 20.7.", "A polycrystal, by Hill's mean: bulk modulus 52.3 GPa, shear modulus 28.8 GPa, Young's modulus 73.0 GPa, Poisson's ratio 0.27."]}, "run_times": {"this_calculation": ["The learned potential PET-OMat, finite-difference Hessian to precondition DFT's relaxation, 2 runs (5 atoms): 1 s each on 4 vCPUs (AMD EPYC).", "VASP, rev-vdW-DF2 relaxation in a fixed cell for the elastic constants, 2 runs (5 atoms, 256 k-points, 1 step): 33 to 43 s each on 16 vCPUs (AMD EPYC).", "Together these used 20 vCPU-minutes."]}}